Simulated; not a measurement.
{"formula": "MgZnSe2", "space_group": "P-4m2", "property": "a dopant's or impurity's charge states, levels and formation energy", "of": {"defect": "Sn on Mg's site"}, "series": ["Guests on Mg's site in MgZnSe2 (P-4m2)", "Sn on Mg's site in different crystals"], "results": {"r²SCAN+rVV10": {"method": {"name": "r²SCAN+rVV10 supercell at one k-point, searched from several starting structures in PBEsol, corrected for its size, and set against HSE06's band edges, with the energies of the states that are stable or nearly so from a larger supercell of 96 atoms", "program": "VASP 6.6.1 for the supercells and the alignment of the band edges, and our DFT code for the host's permittivities, gap in HSE06 and competing phases, with our own scripts for the search, the relaxations and the size correction", "known_error": "As it's run here, against 16 measured levels of s and p elements on a site (12 in Si or Ge), this method was 0.09 eV off on average, or 7% of the gap (34% at worst), where guessing mid-gap is 31% off. That passed our mark. It gave no value for 2 more. The tests of the method as it's run here weren't blind: the calculation, and our rules for which values count, were refined after results on those cases had been seen, though nothing was fitted to them. Formation energies were checked only for 8 interstitial 3d metals in Si, and were 0.43 eV (16%) from measured ones on average, and mostly too low.", "formation_energies": "They are VASP's, all lowered by 0.03 eV, which is our DFT code's difference from it on single points at a charge of +1, each with its own elements. That is because VASP's PAW files here are lighter."}, "values": {"host_band_gap_in_HSE06_eV": 2.94, "stable_charges": [2, 1, 0], "further_charges_may_be_stable": true, "transition_levels": [{"charges": "+2/+1", "above_valence_band_eV": 1.37, "below_conduction_band_eV": 1.57}, {"charges": "+1/0", "above_valence_band_eV": 1.78, "below_conduction_band_eV": 1.16}], "formation_energy_with_fermi_level_at_valence_band_top_eV": {"+2": -1.79, "+1": -0.42, "0": 1.36}, "formation_energy_with_fermi_level_in_mid_gap_eV": 1.05, "growth_for_these_energies": {"favours_the_defect": "most", "chemical_potentials_from_elements_at_0_K_eV": {"Sn": 0.0, "Mg": -1.99}, "in_equilibrium_with": ["the phases into which the crystal would decompose, in its place", "solid SnSe from the Materials Project", "solid MgSe from the Materials Project"]}, "unpaired_electrons": {"+2": 0, "+1": 1, "0": 0}}, "bader_charges": {"method": "Bader's partition of r²SCAN+rVV10's density in our DFT code, on VASP's structures and spins, in units of e. They are usually much smaller than formal charges.", "by_the_cell's_charge": {"+2": {"guest": 1.32, "atom_that_it_replaces": 1.65, "nearest_neighbours": [{"element": "Se", "count": 4, "mean_charge": -0.9, "in_the_perfect_crystal": -1.25}]}, "+1": {"guest": 1.07, "atom_that_it_replaces": 1.65, "nearest_neighbours": [{"element": "Se", "count": 4, "mean_charge": -0.97, "in_the_perfect_crystal": -1.25}]}, "0": {"guest": 0.89, "atom_that_it_replaces": 1.65, "nearest_neighbours": [{"element": "Se", "count": 4, "mean_charge": -1.06, "in_the_perfect_crystal": -1.25}]}}}, "second_code": {"method": "Our DFT code repeated the stable states in r²SCAN+rVV10 as single points on VASP's structures and spins, with its own PAW files and its own energies of the elements. It then searched each for a lower electronic state, with the spin free and the atoms held. The structures, the band edges, any change in a larger supercell and any hydrogen-like estimate are taken from the first calculation, so those aren't checked.", "levels_above_valence_band": {"(+2/+1)": {"VASP_eV": 1.37, "dft_eV": 1.39, "difference_as_percent_of_the_gap": 0.6}, "(+1/0)": {"VASP_eV": 1.78, "dft_eV": 1.79, "difference_as_percent_of_the_gap": 0.5}}, "formation_energy_from_the_elements_in_mid_gap": {"VASP_eV": 3.08, "dft_eV": 3.04, "difference_as_percent": -1.1}, "search_by_charge": {"+2": "It found no state more than 0.05 eV lower.", "+1": "It found no state more than 0.05 eV lower.", "0": "It found no state more than 0.05 eV lower."}}, "g0w0": {"method": "Our DFT code ran G₀W₀ from r²SCAN, without spin–orbit coupling, on the host's own cell, with a k-mesh of 4×4×3, and on the defect's closed shells, with the supercell's 48 sites and one k-point. A closed shell's quasiparticle gives the level with the atoms held, and our own code corrects that for the cell's size, taking its charge as a point. VASP's energy of the relaxation that follows is added where an electron leaves, and subtracted where one arrives. A level that takes several electrons at once is the mean of its steps. These levels weren't converged in the cell's size or checked against measurements, and a d or f level can depend strongly on the functional from which G₀W₀ starts.", "host's_gap_eV": 3.52, "levels": {"(+2/+1)": {"r²SCAN+rVV10's_level_as_percent_of_HSE06's_gap": 47, "G₀W₀'s_level_above_its_valence_band_eV": 1.69, "as_percent_of_its_gap": 48, "steps": [{"from_charge": 2, "to_charge": 1, "G₀W₀'s_level_with_the_atoms_held_eV": 2.17, "r²SCAN+rVV10's_relaxation_energy_eV": 0.54, "change_in_a_larger_supercell_eV": 0.05}]}, "(+1/0)": {"r²SCAN+rVV10's_level_as_percent_of_HSE06's_gap": 60, "G₀W₀'s_level_above_its_valence_band_eV": 2.05, "as_percent_of_its_gap": 58, "steps": [{"from_charge": 0, "to_charge": 1, "G₀W₀'s_level_with_the_atoms_held_eV": 1.56, "r²SCAN+rVV10's_relaxation_energy_eV": 0.47, "change_in_a_larger_supercell_eV": 0.02}]}}}}, "HSE06": {"method": {"name": "HSE06 supercell at one k-point, with the atoms relaxed from where r²SCAN+rVV10 left them after a search in PBEsol, and corrected for its size, with r²SCAN+rVV10's changes of energy in a larger supercell of 96 atoms", "program": "Our DFT code, after the semilocal runs in VASP 6.6.1, with our own scripts for the search, the relaxations and the size correction", "known_error": "As it's run here, against 18 measured levels of s and p elements on a site (13 in Si or Ge), this method was 0.08 eV off on average, or 9% of the gap (36% at worst), and mostly too high, where guessing mid-gap is 32% off. That passed our mark. The tests of the method as it's run here weren't blind: the calculation, and our rules for which values count, were refined after results on those cases had been seen, though nothing was fitted to them."}, "values": {"host_band_gap_eV": 2.94, "stable_charges": [2, 1, 0], "further_charges_may_be_stable": true, "transition_levels": [{"charges": "+2/+1", "above_valence_band_eV": 1.51, "below_conduction_band_eV": 1.44}, {"charges": "+1/0", "above_valence_band_eV": 1.8, "below_conduction_band_eV": 1.14}], "capture_of_a_carrier": {"charge_before": 1, "captures": "hole", "zero_phonon_line_eV": 1.51, "relaxation_energy_eV": 0.6, "mean_phonon_energy_meV": 22, "huang_rhys_factor": 26.9, "classical_barrier_to_nonradiative_capture_eV": 0.34, "emission_peak_if_radiative_eV": 0.9, "emission_width_at_300_K_eV": 0.43}}}, "DD-RSH-CAM": {"method": {"name": "DD-RSH-CAM supercell at one k-point, with the atoms relaxed from where r²SCAN+rVV10 left them after a search in PBEsol, and corrected for its size, with r²SCAN+rVV10's changes of energy in a larger supercell of 96 atoms", "program": "Our DFT code, after the semilocal runs in VASP 6.6.1, with our own scripts for the search, the relaxations and the size correction", "known_error": "As it's run here, against 16 measured levels of s and p elements on a site (13 in Si or Ge), this method was 0.10 eV off on average, or 10% of the gap (42% at worst), and mostly too high, where guessing mid-gap is 31% off. That passed our mark. It gave no value for 2 more. The tests of the method as it's run here weren't blind: the calculation, and our rules for which values count, were refined after results on those cases had been seen, though nothing was fitted to them."}, "values": {"host_band_gap_eV": 3.75, "stable_charges": [2, 1, 0], "further_charges_may_be_stable": true, "transition_levels": [{"charges": "+2/+1", "above_valence_band_eV": 2.0, "below_conduction_band_eV": 1.75}, {"charges": "+1/0", "above_valence_band_eV": 2.28, "below_conduction_band_eV": 1.47}], "capture_of_a_carrier": {"charge_before": 1, "captures": "hole", "zero_phonon_line_eV": 2.0, "relaxation_energy_eV": 0.65, "mean_phonon_energy_meV": 23, "huang_rhys_factor": 28.0, "classical_barrier_to_nonradiative_capture_eV": 0.7, "emission_peak_if_radiative_eV": 1.35, "emission_width_at_300_K_eV": 0.45}}}}, "formation_energy_from_the_elements_in_mid_gap": {"about": "The guest comes from its element at 0 K, and any atom that it replaces returns to its own, so no compound limits their chemical potentials. The Fermi level is in the middle of HSE06's gap, and each method has its own lowest charge there. The elements have r²SCAN's structures and magnetic orders in each method, but for weak moments and moves worth under 0.05 eV, and any change that r²SCAN found in a larger supercell is added in each. Unless it's noted otherwise, the r²SCAN and rev-vdW-DF2 values are VASP's, shifted by our DFT code's difference from it on single points in r²SCAN. The HSE06 value comes from the same code and supercells as its levels, with no dispersion forces. The rev-vdW-DF2 value comes from single points in VASP on r²SCAN's structures and spins, at each charge within 0.5 eV of the lowest in r²SCAN. HSE06's and rev-vdW-DF2's formation energies haven't been checked against measurements. The charge in mid-gap is +1 in r²SCAN+rVV10, +2 in HSE06, +1 in rev-vdW-DF2.", "r²SCAN+rVV10": {"program": "VASP, shifted towards our DFT code", "charge": 1, "energy_eV": 3.04}, "HSE06": {"program": "our DFT code", "charge": 2, "energy_eV": 3.04, "by_charge_with_fermi_level_at_valence_band_top_eV": {"+2": 0.1, "+1": 1.6, "0": 3.4}}, "rev-vdW-DF2": {"program": "VASP, shifted towards our DFT code", "charge": 1, "energy_eV": 2.75}, "agreement": {"on_the_sign": "they agree", "spread_eV": 0.29, "spread_as_percent_of_the_mean_size": 10}}, "explaining_quantities": {"about": "These are for the first supercell, and the charges that came out stable, except those whose energy is only an estimate. Each functional relaxes from the last one's structure, and stops once it's predicted to gain under 8 meV more (16 in r²SCAN, after its first step), so distances may be a few hundredths of an Å off its own minimum, or still the last one's. One k-point can split bonds that should be equal, by as much as 6% for a soft centre in a narrow gap, and so a splitting of that size doesn't show a real distortion. A guest's move off its site may be false too. Orbitals are Kohn–Sham ones at the supercell's one k-point, which misses the band edges, and count from that functional's own valence-band top with no correction for the cell's charge, so they aren't transition levels. The nearest atoms needn't all be bonded.", "host_band_edges_on_r²SCAN+rVV10's_structure_with_the_mean_potentials_aligned": {"r²SCAN+rVV10": {"valence_band_top_eV": 0.0, "conduction_band_bottom_eV": 2.42}, "HSE06": {"valence_band_top_eV": -0.35, "conduction_band_bottom_eV": 2.6}}, "host_static_permittivity_in_r²SCAN_principal_values": [7.8, 8.1, 8.1], "r²SCAN+rVV10": {"moments_and_shares": "within VASP's atomic spheres", "nearest_atoms_of_the_replaced_atom_Å": {"Se": [2.55, 2.55, 2.55, 2.55]}, "by_charge": {"+2": {"no_atom_moved_in_this_functional": true, "nearest_atoms_Å": {"Se": [2.56, 2.56, 2.57, 2.57]}, "guest_off_its_site_Å": 0.01, "largest_move_of_a_host_atom_Å": 0.12, "the_cell's_moment_μB": 0, "highest_filled_orbital": {"eV": -0.33, "percent_on_the_guest": 0}, "lowest_empty_orbital": {"eV": 1.79, "percent_on_the_guest": 31}}, "+1": {"no_atom_moved_in_this_functional": true, "nearest_atoms_Å": {"Se": [2.69, 2.69, 2.69, 2.69]}, "guest_off_its_site_Å": 0.01, "largest_move_of_a_host_atom_Å": 0.15, "the_cell's_moment_μB": 1, "moment_on_the_guest_μB": 0.18, "highest_filled_orbital": {"eV": 1.34, "percent_on_the_guest": 29}, "lowest_empty_orbital": {"eV": 1.82, "percent_on_the_guest": 30}}, "0": {"nearest_atoms_Å": {"Se": [2.84, 2.84, 2.84, 2.85]}, "guest_off_its_site_Å": 0.02, "largest_move_of_a_host_atom_Å": 0.32, "the_cell's_moment_μB": 0, "highest_filled_orbital": {"eV": 1.41, "percent_on_the_guest": 26}, "lowest_empty_orbital": {"eV": 3.41, "percent_on_the_guest": 1}}}}, "HSE06": {"moments_and_shares": "Hirshfeld's and Voronoi's, in our DFT code", "nearest_atoms_of_the_replaced_atom_Å": {"Se": [2.54, 2.54, 2.54, 2.54]}, "by_charge": {"+2": {"nearest_atoms_Å": {"Se": [2.53, 2.53, 2.53, 2.54]}, "guest_off_its_site_Å": 0.01, "largest_move_of_a_host_atom_Å": 0.12, "the_cell's_moment_μB": 0, "highest_filled_orbital": {"eV": -0.35, "percent_on_the_guest": 0}, "lowest_empty_orbital": {"eV": 2.61, "percent_on_the_guest": 24}}, "+1": {"no_atom_moved_in_this_functional": true, "nearest_atoms_Å": {"Se": [2.69, 2.69, 2.69, 2.69]}, "guest_off_its_site_Å": 0.01, "largest_move_of_a_host_atom_Å": 0.15, "the_cell's_moment_μB": 1, "moment_on_the_guest_μB": 0.2, "highest_filled_orbital": {"eV": 1.51, "percent_on_the_guest": 22}, "lowest_empty_orbital": {"eV": 2.37, "percent_on_the_guest": 23}}, "0": {"nearest_atoms_Å": {"Se": [2.82, 2.82, 2.82, 2.83]}, "guest_off_its_site_Å": 0.02, "largest_move_of_a_host_atom_Å": 0.29, "the_cell's_moment_μB": 0, "highest_filled_orbital": {"eV": 1.59, "percent_on_the_guest": 20}, "lowest_empty_orbital": {"eV": 3.99, "percent_on_the_guest": 1}}}}, "DD-RSH-CAM": {"moments_and_shares": "Hirshfeld's and Voronoi's, in our DFT code", "nearest_atoms_of_the_replaced_atom_Å": {"Se": [2.54, 2.54, 2.54, 2.54]}, "by_charge": {"+2": {"nearest_atoms_Å": {"Se": [2.54, 2.54, 2.54, 2.54]}, "guest_off_its_site_Å": 0.01, "largest_move_of_a_host_atom_Å": 0.12, "the_cell's_moment_μB": 0, "highest_filled_orbital": {"eV": -0.37, "percent_on_the_guest": 0}, "lowest_empty_orbital": {"eV": 3.32, "percent_on_the_guest": 24}}, "+1": {"no_atom_moved_in_this_functional": true, "nearest_atoms_Å": {"Se": [2.68, 2.68, 2.68, 2.68]}, "guest_off_its_site_Å": 0.01, "largest_move_of_a_host_atom_Å": 0.15, "the_cell's_moment_μB": 1, "moment_on_the_guest_μB": 0.2, "highest_filled_orbital": {"eV": 1.72, "percent_on_the_guest": 23}, "lowest_empty_orbital": {"eV": 3.14, "percent_on_the_guest": 24}}, "0": {"nearest_atoms_Å": {"Se": [2.79, 2.8, 2.8, 2.81]}, "guest_off_its_site_Å": 0.02, "largest_move_of_a_host_atom_Å": 0.28, "the_cell's_moment_μB": 0, "highest_filled_orbital": {"eV": 1.84, "percent_on_the_guest": 22}, "lowest_empty_orbital": {"eV": 4.8, "percent_on_the_guest": 4}}}}}, "structure": {"host": {"relaxed_in": "r²SCAN+rVV10", "relaxed_by": "our DFT code", "cell": {"a": 4.081, "c": 5.816}, "sites": [["Mg", "1a", 0, 0, 0], ["Zn", "1c", 0.5, 0.5, 0.5], ["Se", "2g", 0, 0.5, 0.2628]], "starting_structure": "an ordered model of a disordered alloy, made by putting other elements into a structure from the Materials Project or the Crystallography Open Database and relaxing it with the learned potential PET-OMat"}, "defect_in_r²SCAN+rVV10": {"supercell_vectors_Å": [[-4.081, -8.161, -5.816], [4.081, -8.161, 5.816], [-8.161, 4.081, 5.816]], "the_16_nearest_atoms_from_the_guest_by_charge_Å": {"+2": [["Se", -2.06, 0.0, -1.53], ["Se", 0.01, -2.05, 1.54], ["Se", 2.07, 0.01, -1.52], ["Se", 0.0, 2.05, 1.54], ["Mg", -4.13, 0.01, 0.08], ["Zn", 2.01, -2.13, -2.92], ["Mg", 0.0, -4.15, -0.05], ["Zn", -2.01, -2.13, -2.95], ["Mg", 0.0, 4.16, -0.04], ["Mg", 4.16, -0.01, 0.07], ["Zn", 2.15, -2.0, 2.95], ["Zn", -2.0, 2.15, -2.95], ["Zn", -2.13, 2.01, 2.96], ["Zn", 2.15, 2.0, 2.95], ["Zn", -2.14, -2.02, 2.94], ["Zn", 2.03, 2.15, -2.93]], "+1": [["Se", 0.0, -2.15, 1.62], ["Se", 2.16, 0.0, -1.61], ["Se", 0.0, 2.15, 1.62], ["Se", -2.16, 0.0, -1.61], ["Mg", 0.01, -4.12, -0.02], ["Mg", 0.0, 4.12, -0.02], ["Mg", 4.13, 0.0, 0.05], ["Mg", -4.14, -0.01, 0.03], ["Zn", 2.04, -2.1, -2.94], ["Zn", -2.05, 2.1, -2.96], ["Zn", -2.05, -2.1, -2.96], ["Zn", 2.11, -2.04, 2.96], ["Zn", 2.05, 2.11, -2.95], ["Zn", -2.1, 2.04, 2.96], ["Zn", 2.11, 2.04, 2.96], ["Zn", -2.11, -2.05, 2.96]], "0": [["Se", -0.01, -2.26, 1.72], ["Se", -2.26, -0.03, -1.72], ["Se", 0.0, 2.26, 1.73], ["Se", 2.27, -0.02, -1.73], ["Mg", 0.0, 4.08, -0.02], ["Mg", 4.1, 0.0, 0.02], ["Mg", 0.02, -4.11, 0.0], ["Mg", -4.14, -0.05, -0.03], ["Zn", -2.09, 2.04, -2.98], ["Zn", 2.08, 2.07, 2.98], ["Zn", 2.07, -2.1, 2.97], ["Zn", 2.07, 2.05, -3.01], ["Zn", -2.09, 2.07, 2.98], ["Zn", -2.08, -2.1, -2.98], ["Zn", -2.1, -2.09, 2.98], ["Zn", 2.08, -2.11, -2.99]]}}}, "notes": {"on all the methods": ["Charges from +2 to 0 were calculated, in a supercell of 48 atoms whose images lie 10.8 Å apart. There, at one mean-value k-point, away from Γ, VASP relaxed 28 defect structures with PBEsol, and then, with r²SCAN+rVV10, the best at each charge that the defect held. A relaxation stops, often at its first step in the second functional, once it is predicted to gain under 4 meV more in the first or 8 meV in the second (16 after its first step), and that gain is counted. One that runs out of steps may have up to 50 meV left. The size correction (after Kumagai and Oba) uses a static permittivity of 7.8 to 8.1 by axis. Of the structures in PBEsol, 20 began from random distortions, at charges of +2, +1 and 0. Where PBEsol left other forms near the best there, the lowest few were relaxed in r²SCAN+rVV10 too. That stage found no clearly lower state that is counted.", "No run was made at a negative charge, since the search stops where PBEsol shows no level of the defect's own for more electrons, so such a state isn't ruled out.", "Only the nearest neighbours are listed, so longer bonds may be left out.", "Every value leaves out spin–orbit coupling, which in r²SCAN+rVV10 narrows the host's gap by 0.12 eV (5%).", "The host was relaxed with its symmetry kept. On a coarser k-mesh that both codes took, VASP's gap with the supercell's PAW files differs from our DFT code's in HSE06 by −0.015 eV (−0.5%), and in DD-RSH-CAM by −0.023 eV (−0.6%).", "DD-RSH-CAM's share of exact exchange comes from the electronic permittivity in r²SCAN, and wasn't made self-consistent. Fitted to the screening in the random-phase approximation on r²SCAN's bands, its inverse range is 1.19 Å⁻¹.", "The search can still miss a lower structure. In 91 settled defects of a random sample, twelve further random starting structures at each charge that they held lowered the least energy at some Fermi level by over 0.1 eV in 11, in r²SCAN's first supercell. The median of those falls was 0.4 eV (17% of the gap), and the largest 1.9 eV. Counting unstable charges too, 27 of 424 states fell by over 0.1 eV. This record's values include no such further random structures.", "To scale any error here, 0.1 eV is 3.4% of this crystal's gap in HSE06. The tests and other runs of ours that the methods' notes cite mostly used earlier builds of the programs."], "on r²SCAN+rVV10": ["Aligned by the mean electrostatic potential, HSE06's valence-band top lies 0.35 eV below r²SCAN+rVV10's, and its conduction-band bottom 0.18 eV above r²SCAN+rVV10's, whose gap is 2.42 eV with the supercell's settings. Unless it is said below, a deep level stays put while those edges move, so its depth changes by that edge's shift.", "With r²SCAN+rVV10, VASP also relaxed the states that are stable or nearly so in a larger supercell, of 96 atoms whose images lie 14.2 Å apart, and corrected them likewise. That changed their energies by −0.07 eV at +2, −0.02 eV at +1 and 0.00 eV at 0. The results include those changes, while the structures and the relaxation that follows a capture are the first cell's. Any other charge takes the change of the nearest one that was repeated. Counting from the valence-band top, the first cell alone gave (+2/+1) at 1.32 eV; (+1/0) at 1.76 eV.", "At a charge of +2, it has 4 Se at 2.57 Å, where Mg had 4 Se at 2.55 Å. At a charge of +1, with one unpaired electron and 91% of the atoms' spin on one Sn and four Se, it has 4 Se at 2.69 Å, where Mg had 4 Se at 2.55 Å. At a charge of 0, it has 4 Se at 2.84 Å, where Mg had 4 Se at 2.55 Å.", "These energies put the crystal 29 meV per atom above its competing phases of other formulas, which is within the functional's error, so it is taken as level with them, which narrows the chemical potentials' range or fixes them.", "Of that relaxation, 0.12 eV is the correction for the cell's size, mostly for the ions' polarisation beyond it. The motion and its forces are only those within the cell. By the forces that set off that motion, the phonons' mean energy is 24 meV, and so the Huang–Rhys factor is 22. That makes the band 0.27 eV wide at half its height in the cold, and 0.41 eV at 300 K. The two states' parabolas cross 0.50 eV up, which is the classical barrier to capture without light. Any error in HSE06's gap passes into these energies. Stiff modes rule the phonons' mean energy, so the Huang–Rhys factor is a lower bound. In our tests of an earlier version of this method in GaN, emission peaks were 0.15 to 0.9 eV too low, or 4 to 26% of its gap.", "With the Fermi level less than 0.89 eV above the valence-band top its energy is below zero, so it would form until it had pushed the Fermi level back.", "HSE06 often makes so wide a gap too narrow, by a few tenths of an eV or, in the widest, by over 2 eV, so levels may lie further from one edge or both than is given, and one just inside the true gap may be missed. The edges' error also passes into the formation energies of charged states, and of those with a shallow or localised carrier.", "The chemical potentials rest on energies at 0 K in r²SCAN+rVV10, by our DFT code, of the elements, the host and any competing phases, each relaxed within its symmetry and searched for lower magnetic states in small cells. Those phases were picked from lists of known and predicted crystals by earlier calculations and learned potentials' estimates, so one may have been missed. Unmeasured cells that seem to be only the host with a little of the guest weren't counted.", "The formation energy depends only on the difference between the two chemical potentials, and other pairs may give the same."], "on HSE06": ["Our DFT code then relaxed the perfect cell and three of the defect's structures in HSE06, on the same lattice but without dispersion forces. The perfect cell's atoms moved by up to 0.01 Å, which gained 0.00 eV, and the defect's structures were given the same moves beforehand. The valence-band top and the gap of 2.94 eV are HSE06's by our DFT code for the crystal's own cell, whose atoms were relaxed likewise, but on a k-mesh and with its symmetry kept. That hardly changed the gap.", "At each structure's end our DFT code searched for a lower electronic state, with the net spin free. The atoms were held in that search, so it can miss a state that is lower only once they have moved. For the states that count it found none more than 0.03 eV lower.", "With r²SCAN+rVV10, VASP also relaxed the states that are stable or nearly so in a larger supercell, of 96 atoms whose images lie 14.2 Å apart, and corrected them likewise. That changed their energies by −0.07 eV at +2, −0.02 eV at +1 and 0.00 eV at 0. HSE06 wasn't run in that cell, and its energies at those charges are given the same changes. Any other charge takes the change of the nearest one that was repeated.", "As the Fermi level rises through the gap, the defect's charge goes from +2 to +1, then 0. (+2/+1) lies 1.51 eV above the valence-band top and 1.44 eV below the conduction-band bottom. (+1/0) lies 1.80 eV above the valence-band top and 1.14 eV below the conduction-band bottom. No negative state was found to be stable in the gap.", "Counting from the valence-band top, the study from r²SCAN+rVV10's energies, in the same gap, has (+2/+1) at 1.37 eV; (+1/0) at 1.78 eV.", "At a charge of +2, it has 4 Se at 2.53 Å, where Mg had 4 Se at 2.55 Å. At a charge of +1, with one unpaired electron and 82% of the atoms' spin on one Sn and four Se, it has 4 Se at 2.69 Å, where Mg had 4 Se at 2.55 Å. At a charge of 0, it has 4 Se at 2.82 Å, where Mg had 4 Se at 2.55 Å.", "The defect's own relaxation in HSE06 gained 0.01 eV at +2, 0.00 eV at +1 and 0.01 eV at 0.", "At a charge of +1 the defect can capture a hole from the valence-band top, which frees 1.51 eV. The atoms then move, by 3.3 amu^½ Å in mass-weighted distance, and give 0.60 eV to phonons, so the emission peaks at 0.90 eV. Of that relaxation, 0.14 eV is the correction for the cell's size, mostly for the ions' polarisation beyond it. The motion and its forces are only those within the cell. By the forces that set off that motion, the phonons' mean energy is 22 meV, and so the Huang–Rhys factor is 27. That makes the band 0.27 eV wide at half its height in the cold, and 0.43 eV at 300 K. The two states' parabolas cross 0.34 eV up, which is the classical barrier to capture without light. Any error in HSE06's gap passes into these energies. Stiff modes rule the phonons' mean energy, so the Huang–Rhys factor is a lower bound. This hybrid's light, as it's calculated here, wasn't checked against measurement.", "HSE06 often makes so wide a gap too narrow, by a few tenths of an eV or, in the widest, by over 2 eV, so levels may lie further from one edge or both than is given, and one just inside the true gap may be missed."], "on DD-RSH-CAM": ["Our DFT code then relaxed the perfect cell and three of the defect's structures in DD-RSH-CAM, on the same lattice but without dispersion forces. The perfect cell's atoms moved by up to 0.02 Å, which gained 0.04 eV, and the defect's structures were given the same moves beforehand. The valence-band top and the gap of 3.75 eV are DD-RSH-CAM's by our DFT code for the crystal's own cell, whose atoms were relaxed likewise, but on a k-mesh and with its symmetry kept. That widened the gap by 0.01 eV. DD-RSH-CAM's share of exact exchange falls from 100% at short range to 19% at long range, which is the inverse of the crystal's electronic permittivity, and is half way between at 0.4 Å.", "At each structure's end our DFT code searched for a lower electronic state, with the net spin free. The atoms were held in that search, so it can miss a state that is lower only once they have moved. For the states that count it found none more than 0.03 eV lower.", "With r²SCAN+rVV10, VASP also relaxed the states that are stable or nearly so in a larger supercell, of 96 atoms whose images lie 14.2 Å apart, and corrected them likewise. That changed their energies by −0.07 eV at +2, −0.02 eV at +1 and 0.00 eV at 0. DD-RSH-CAM wasn't run in that cell, and its energies at those charges are given the same changes. Any other charge takes the change of the nearest one that was repeated.", "As the Fermi level rises through the gap, the defect's charge goes from +2 to +1, then 0. (+2/+1) lies 2.00 eV above the valence-band top and 1.75 eV below the conduction-band bottom. (+1/0) lies 2.28 eV above the valence-band top and 1.47 eV below the conduction-band bottom. No negative state was found to be stable in the gap.", "Counting from the valence-band top, the study from r²SCAN+rVV10's energies, in HSE06's gap of 2.9 eV, has (+2/+1) at 1.37 eV; (+1/0) at 1.78 eV.", "At a charge of +2, it has 4 Se at 2.54 Å, where Mg had 4 Se at 2.54 Å. At a charge of +1, with one unpaired electron and 83% of the atoms' spin on one Sn and four Se, it has 4 Se at 2.68 Å, where Mg had 4 Se at 2.54 Å. At a charge of 0, it has 4 Se at 2.80 Å, where Mg had 4 Se at 2.54 Å.", "The defect's own relaxation in DD-RSH-CAM gained 0.01 eV at +2, 0.00 eV at +1 and 0.01 eV at 0.", "At a charge of +1 the defect can capture a hole from the valence-band top, which frees 2.00 eV. The atoms then move, by 3.1 amu^½ Å in mass-weighted distance, and give 0.65 eV to phonons, so the emission peaks at 1.35 eV. Of that relaxation, 0.14 eV is the correction for the cell's size, mostly for the ions' polarisation beyond it. The motion and its forces are only those within the cell. By the forces that set off that motion, the phonons' mean energy is 23 meV, and so the Huang–Rhys factor is 28. That makes the band 0.29 eV wide at half its height in the cold, and 0.45 eV at 300 K. The two states' parabolas cross 0.70 eV up, which is the classical barrier to capture without light. Any error in DD-RSH-CAM's gap passes into these energies. Stiff modes rule the phonons' mean energy, so the Huang–Rhys factor is a lower bound. This hybrid's light, as it's calculated here, wasn't checked against measurement."]}, "run_times": ["HSE06 single point, with a search for lower states, in our DFT code, 2 runs (48 atoms): 75 to 129 s each on 8 vCPUs (AMD EPYC).", "HSE06 relaxation, with a search for lower states, in our DFT code, 4 runs (48 atoms): 86 to 637 s each on 8 vCPUs (AMD EPYC, Intel Xeon).", "HSE06 band edges of the host in our DFT code (4 atoms): 5 s on 16 vCPUs (AMD EPYC).", "HSE06 relaxation of the host's own cell in our DFT code (4 atoms): 27 s on 8 vCPUs (Intel Xeon).", "HSE06 band edges of the host in our DFT code (4 atoms): 19 s on 8 vCPUs (Intel Xeon).", "DD-RSH-CAM single point, with a search for lower states, in our DFT code, 2 runs (48 atoms): 74 to 221 s each on 8 vCPUs (AMD EPYC).", "DD-RSH-CAM relaxation, with a search for lower states, in our DFT code, 4 runs (48 atoms): 173 to 2,340 s each on 8 vCPUs (AMD EPYC, Intel Xeon).", "DD-RSH-CAM band edges of the host in our DFT code (4 atoms): 6 s on 16 vCPUs (AMD EPYC).", "DD-RSH-CAM relaxation of the host's own cell in our DFT code (4 atoms): 16 s on 8 vCPUs (Intel Xeon).", "DD-RSH-CAM band edges of the host in our DFT code (4 atoms): 14 s on 8 vCPUs (Intel Xeon).", "HSE06 single point of a reference in our DFT code, 2 runs (2 atoms): 12 to 17 s each on 8 vCPUs (AMD EPYC).", "r²SCAN+rVV10 single point, with a search for lower states, in our DFT code, 4 runs (48 atoms): 39 to 97 s each on 8 vCPUs (AMD EPYC).", "r²SCAN+rVV10 single point of a reference in our DFT code, 2 runs (2 atoms): 5 s each on 8 vCPUs (Intel Xeon).", "G₀W₀ of the host in our DFT code (4 atoms): 22 s on 16 vCPUs (Intel Xeon).", "G₀W₀ of a doped supercell in our DFT code, 2 runs (48 atoms): 51 to 145 s each on 16 vCPUs (AMD EPYC)."]}